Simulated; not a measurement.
{"formula": "Mn3Co4Ge6", "space_group": "Cmm2", "property": "Bader charges", "method": {"name": "r²SCAN, with Bader's analysis of the density", "program": "our DFT code", "known_error": "In our tests on over 100 crystals, our DFT code's and VASP's mean charges of an element differed by 0.01 e in the median, and by about 0.3 e at most, in perchlorates, where our DFT code's match a calculation with all the electrons."}, "notes": ["Sites are numbered by element in the order of the structure's list, and are given only where an element's atoms differ by 0.05 e or more.", "A Bader charge is not an oxidation state: in a salt it's usually smaller, and in an alloy it also counts how the atoms share the space.", "Our own script averages the atoms' charges, and gives any maximum of the density on a bond between two like atoms of a non-metal or metalloid to those atoms.", "Electrons between the atoms, as in an electride, count as an atom's unless the density has a maximum there.", "The remaining notes are on the crystal's structure and ground state.", "r²SCAN puts the magnetic metals Cr, Fe and Co too low in energy beside many of their compounds, so one that has been made can seem unstable, most of all where that element is among its competing phases.", "r²SCAN can give a metal moments that are too large, or that the real one lacks, and can choose the wrong order."], "structure": {"cell": {"a": 5.065, "b": 8.676, "c": 7.844}, "sites": [["Mn", "2a", 0, 0, 0], ["Mn", "4c", 0.25, 0.25, 0.2399], ["Co", "2b", 0, 0.5, 0.2371], ["Co", "2b", 0, 0.5, 0.7399], ["Co", "4c", 0.25, 0.25, 0.7393], ["Ge", "2a", 0, 0, 0.3333], ["Ge", "2a", 0, 0, 0.6637], ["Ge", "4e", 0, 0.3347, 0.5013], ["Ge", "4e", 0, 0.3323, 0.9791]], "relaxed_in": "r²SCAN", "starting_structure": "a calculated one from the Materials Project"}, "values": {"mean_charges_e": {"Mn": 0.53, "Co": -0.15, "Ge": -0.17}, "charges_of_unlike_sites_e": {"Mn1": 0.89, "Mn2": 0.35, "Ge1": -0.34, "Ge2": -0.01, "Ge3": 0.0, "Ge4": -0.32}, "mean_basin_volumes_Å3": {"Mn": 11.4, "Co": 11.4, "Ge": 15.4}}, "ground_state": {"method": "r²SCAN", "program": "our DFT code", "energy_above_hull_meV_per_atom": 118, "magnetic_order": "ferromagnetic"}, "run_times": {"this_property": ["Our DFT code, r²SCAN single point with Bader charges (13 atoms, 600 k-points, spin-polarised): 1.9 min on 16 vCPUs (AMD EPYC)."]}}